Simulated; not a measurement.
{"formula": "Tb2Fe2Si2C", "space_group": "C2/m", "property": "electric field gradients and quadrupole couplings", "method": {"name": "r²SCAN", "program": "our DFT code", "known_error": "In our tests on 74 crystals, none a known magnet or with a U, 83 quadrupole couplings lay typically 10% from the measured ones, but small ones can be far off, and in four salts with nearly degenerate d orbitals Fe's Mössbauer splittings were mostly 1.6 to 3 times too large."}, "notes": ["The gradients are for atoms at rest. Vzz is the tensor's principal value of largest size.", "The gradients are those of the magnetic state, whose order, uneven filling of the orbitals or slight distortion can give a site a gradient or an asymmetry that the structure's symmetry forbids. Where it makes a site's atoms differ, the largest is given.", "In our tests on five metals of lanthanides with 4f in the core, each relaxed in both codes, our DFT code's and VASP's gradients at atoms other than the lanthanide and Pt differed by up to a quarter, and small ones and their asymmetries by more.", "The remaining notes are on the crystal's structure and ground state.", "Tb is calculated as trivalent, with its 4f electrons held in the core, so their moment and levels are left out. Its PAW file is pslibrary's, regenerated with an added f projector that was set by agreement with VASP.", "r²SCAN can give a metal moments that are too large, or that the real one lacks, and can choose the wrong order."], "caution": "Some of these results are doubtful; see the notes after them.", "values": {"sites": {"Tb": {"Vzz_1e21_V_per_m2": null}, "Fe": {"Vzz_1e21_V_per_m2": -2.82, "asymmetry": 0.5}, "Si": {"Vzz_1e21_V_per_m2": 3.92, "asymmetry": 0.67}, "C": {"Vzz_1e21_V_per_m2": -2.81, "asymmetry": 0.44, "Vzz_axis": "towards a neighbouring Fe"}}}, "structure": {"cell": {"a": 10.725, "b": 3.949, "c": 6.829, "beta": 130.26}, "sites": [["Tb", "4i", 0.4415, 0, 0.7073], ["Fe", "4i", 0.2005, 0, 0.0974], ["Si", "4i", 0.1602, 0, 0.7155], ["C", "2a", 0, 0, 0]], "relaxed_in": "r²SCAN", "starting_structure": "a calculated one from the Materials Project"}, "ground_state": {"method": "r²SCAN", "program": "our DFT code", "energy_above_hull_meV_per_atom": 0, "magnetic_order_without_4f_moments": "antiferromagnetic"}, "notes_on_the_results": {"notes": ["In 10²¹ V/m², Vzz comes out as −2.56 (asymmetry 0.57) at Tb. That isn't given as a value, since the 4f electrons are frozen as a round shell, which leaves out their own gradient.", "By Löwdin's projections, C's p orbital along the axis of Vzz holds 1.19 electrons, and the two across it 1.09 each on average. These counts move charge from anions to cations, so they compare only between sites with like neighbours, and to about 0.03 electron. In our tests an imbalance of under 0.2 electron followed the gradient poorly.", "At Fe and Si, a coarser mesh of k-points may change the gradient by up to a quarter, or by 0.04 × 10²¹ V/m² where it is small.", "The remaining notes are on the crystal's structure and ground state.", "Learned potentials relaxed some other structures of this formula and put them higher, and DFT didn't calculate them, so one may still be lower.", "In its magnetic order, a distortion shifts atoms by up to 0.02 Å, which is averaged out in the structure that is given."]}, "run_times": {"this_property": ["Our DFT code, r²SCAN single point with electric field gradients, 2 runs (14 atoms, spin-polarised): 1.7 min (486 k-points) and 3.1 min (847 k-points) on 16 vCPUs (AMD EPYC).", "Our DFT code, r²SCAN single point (14 atoms, 486 k-points, spin-polarised): 2.0 min on 16 vCPUs (AMD EPYC).", "Together these used 1.8 vCPU-hours."]}}